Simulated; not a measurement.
{"property": "how strain changes a hop's barrier", "host": "β-Ga2O3", "formula": "Ga2O3", "defect": "an interstitial He", "symbol": "He_i", "method": "Plane-wave PAW DFT, in a supercell of 170 sites with one k-point away from Γ, Gaussian smearing of 0.01 eV and no symmetry, at 0 K and without vibrations, dispersion or spin–orbit coupling. The starts are the lowest form and the highest saddle of the lowest path for long-range travel that a search with elastic bands had found in r²SCAN, without strain and with an older build. r²SCAN relaxed the atoms to 0.005 eV/Å without strain, and to 0.01 at each strain of the series. The saddle, to twice those forces, came from a minimum-mode search that tested its curvature and order once but not its ends, and was mostly followed by relaxations across that mode and our own Newton steps along it. HSE06 and PBEsol each moved the atoms again, without strain. Each method has its own lattice and elastic constants, and its cutoff's middle is 570 eV in r²SCAN, 510 eV in HSE06 and 510 eV in PBEsol. Each relaxed cell was searched for lower electronic states. A strained one starts from the unstrained structure and magnetic order, so another form may come lower under strain. Dipoles come from the stress less the perfect supercell's, averaged over the defect's own symmetry.", "known_error": "This kind missed its check against measurements. The main methods missed five measured migration volumes, all small, by 93% of their mean size on average. Only one was in a host with a gap, germanium, where r²SCAN has the right sign but over twice the size. No saddle's anisotropy was checked. A migration volume can depend on the supercell's size, mostly in oxides and Ge. In r²SCAN a larger supercell changed 13 of 77 migration volumes by over 10% and 0.5 Å³, with a median of 19% among those. Ten of them were among the 32 in oxides, and two among the five in Ge.", "definitions": "Strain and stress are positive in tension. The conventional cell's a lies along x and its b in the plane of x and y, and tensors are listed as xx, yy, zz, yz, xz and xy. The elastic dipole is minus the formation energy's slope in the strain, with the atoms' chemical potentials fixed. The relaxation volume is that energy's slope in the pressure, where 1 Å³ is 6.24 meV/GPa. It's the crystal's change of volume at a fixed number of sites. An atom's listed neighbours are only its nearest, and may leave out bonds that are over about a tenth longer. The barrier is the saddle's energy over the lowest form's, which needn't lie beside it, and leaves out the defect's formation. The migration dipole is the saddle's less the mean over the lowest form's orientations, and a positive migration volume means that pressure raises the barrier. Under biaxial strain the crystal is a film on the named plane with a free face, and under uniaxial stress a bar along the named direction with free sides, both by linear elasticity.", "notes": ["This charge needn't be the stable one at a given Fermi level.", "Without strain, one such path runs only along one line, or any equivalent one, and the search found none as low that spreads further."], "host_crystal": {"space_group": "C2/m", "a_b_c_Å": {"r²SCAN": [12.256, 3.04, 5.809], "HSE06": [12.279, 3.042, 5.808], "PBEsol": [12.279, 3.047, 5.81]}, "β_in_r²SCAN_degrees": 103.8, "volume_per_atom_Å3": {"r²SCAN": 10.51, "HSE06": 10.53, "PBEsol": 10.56}, "bulk_modulus_GPa": {"r²SCAN": 181, "HSE06": 181, "PBEsol": 168}, "elastic_constants_in_r²SCAN_GPa": {"C11": 243, "C12": 126, "C13": 138, "C15": -20, "C22": 355, "C23": 84, "C25": 13, "C33": 355, "C35": 9, "C44": 55, "C46": 19, "C55": 74, "C66": 99}, "band_gap_eV": {"r²SCAN": 3.02, "HSE06": 4.19, "PBEsol": 2.23}, "gap_under_pressure_meV_per_GPa": {"r²SCAN": 45.0, "HSE06": 46.3, "PBEsol": 45.6}}, "lowest_form": {"charge": 0, "net_spin_μB": 0, "structure_in_r²SCAN": {"point_group_within_0.1_Å": "m", "in_words": "One He lies between the sites, with 1 O at 1.98 Å, 2 Ga at 2.06 Å and 5 O at 2.18 to 2.34 Å. The host's other largest moves are O by 0.30 Å.", "nearest_atoms_Å": ["He 0.00 0.00 0.00", "O -1.98 0.00 -0.10", "Ga 1.26 1.56 0.47", "Ga 1.26 -1.55 0.47", "O 0.79 1.55 -1.32", "O 0.79 -1.55 -1.32", "O -0.14 1.53 1.73", "O -0.14 -1.53 1.73", "O 2.22 0.00 0.75"]}, "Bader_charges_and_volumes_in_r²SCAN": "He -0.05 e and 4.7 Å³; the perfect host's Ga +1.99 e and 7.7 Å³; the perfect host's O -1.33 e and 12.4 Å³", "elastic_dipole_eV": {"r²SCAN": [7.6, 5.9, 2.3, 0.0, 0.2, 0.0], "HSE06": [7.4, 5.8, 2.3, 0.0, 0.2, 0.0], "PBEsol": [7.2, 5.7, 2.2, 0.0, 0.3, 0.0]}, "relaxation_volume_Å3": {"r²SCAN": 5.0, "HSE06": 4.9, "PBEsol": 5.2}}, "saddle": {"charge": 0, "net_spin_μB": 0, "structure_in_r²SCAN": {"point_group_within_0.1_Å": "-1", "in_words": "One He lies between the sites, with 2 O at 1.94 Å and 2 Ga at 2.27 Å. The host's other largest moves are O by 0.43 Å and O by 0.43 Å.", "nearest_atoms_Å": ["He 0.00 0.00 0.00", "O -1.62 -0.84 0.65", "O 1.62 0.84 -0.65", "Ga -1.77 -0.80 -1.18", "Ga 1.77 0.80 1.18"]}, "Bader_charges_and_volumes_in_r²SCAN": "He -0.05 e and 5.4 Å³", "elastic_dipole_eV": {"r²SCAN": [11.2, 7.7, 3.9, -1.0, -1.9, 4.2], "HSE06": [10.9, 7.5, 3.7, -0.8, -1.8, 4.1], "PBEsol": [10.5, 7.5, 3.7, -1.0, -1.5, 3.8]}, "relaxation_volume_Å3": {"r²SCAN": 7.2, "HSE06": 7.0, "PBEsol": 7.5}}, "hop": {"largest_moves_between_its_ends": "He by (0.9, -1.5, 1.4) Å", "barrier_eV": {"r²SCAN": 0.61, "HSE06": 0.57, "PBEsol": 0.56}, "migration_dipole_eV": {"r²SCAN": [3.6, 1.8, 1.5, -1.0, -2.1, 4.2], "HSE06": [3.5, 1.7, 1.4, -0.8, -2.0, 4.1], "PBEsol": [3.3, 1.8, 1.5, -1.0, -1.8, 3.8]}, "migration_volume_Å3": {"r²SCAN": 2.2, "HSE06": 2.1, "PBEsol": 2.2}, "slopes_of_the_barrier": {"meV_per_%_of_biaxial_strain": {"(0 0 1)": {"r²SCAN": -41, "HSE06": -41, "PBEsol": -39}}, "meV_per_%_of_strain_under_uniaxial_stress": {"[1 0 0]": {"r²SCAN": -18, "HSE06": -18, "PBEsol": -17}}}, "classical_rates_with_an_assumed_prefactor_of_1e13_per_s": {"at_400_°C": {"log10_of_hops_per_s": {"r²SCAN": 8.4, "HSE06": 8.7, "PBEsol": 8.8}, "factor_at_1_GPa_of_pressure": {"r²SCAN": 0.79, "HSE06": 0.8, "PBEsol": 0.79}, "range_of_the_methods_in_decades": 0.4}, "at_1000_°C": {"log10_of_hops_per_s": {"r²SCAN": 10.6, "HSE06": 10.7, "PBEsol": 10.8}, "factor_at_1_GPa_of_pressure": {"r²SCAN": 0.88, "HSE06": 0.89, "PBEsol": 0.88}, "range_of_the_methods_in_decades": 0.2}}}, "agreement_of_the_methods": "Each of the defect's volumes and slopes has 3 methods. Of the 5 that aren't close to zero, they agree on every sign, and their range is a median 6% of the largest size.", "series_in_r²SCAN": {"hydrostatic_pressure": {"volume_change_%": [-1.5, 0.0, 1.5], "pressure_GPa": [2.8, 0.0, -2.63], "lowest_form": {"change_in_formation_energy_meV": [88, 0, -83], "mean_distance_from_He_to_its_3_nearest_O_Å": [2.102, 2.115, 2.128]}, "saddle": {"change_in_formation_energy_meV": [126, 0, -119], "mean_distance_from_He_to_its_2_nearest_O_Å": [1.929, 1.94, 1.95]}, "barrier_eV": [0.648, 0.609, 0.574]}, "biaxial_strain_on_(0 0 1)": {"strain_%": [-2.0, -1.0, 0.0, 1.0, 2.0], "stress_GPa": [-6.97, -3.54, 0.0, 3.55, 7.05], "volume_change_per_unit_strain": 1.37, "lowest_form": {"change_in_formation_energy_meV": [271, 128, 0, -115, -219], "mean_distance_from_He_to_its_3_nearest_O_Å": [2.088, 2.101, 2.115, 2.129, 2.143]}, "saddle": {"change_in_formation_energy_meV": [360, 170, 0, -155, -298], "mean_distance_from_He_to_its_2_nearest_O_Å": [1.909, 1.924, 1.94, 1.954, 1.97]}, "barrier_eV": [0.698, 0.652, 0.609, 0.569, 0.53]}, "uniaxial_stress_along_[1 0 0]": {"strain_%": [-1.0, 0.0, 1.0], "stress_GPa": [-1.54, 0.0, 1.56], "volume_change_per_unit_strain": 0.38, "lowest_form": {"change_in_formation_energy_meV": [54, 0, -50], "mean_distance_from_He_to_its_3_nearest_O_Å": [2.112, 2.115, 2.117]}, "saddle": {"change_in_formation_energy_meV": [72, 0, -69], "mean_distance_from_He_to_its_2_nearest_O_Å": [1.936, 1.94, 1.943]}, "barrier_eV": [0.627, 0.609, 0.59]}}, "run_times": ["r²SCAN relaxation and search for lower states of the perfect supercell, in the DFT code (170 atoms): 139 s on 8 vCPUs (AMD EPYC).", "r²SCAN relaxation and search for lower states, in the DFT code (171 atoms): 166 s on 8 vCPUs (AMD EPYC).", "r²SCAN relaxations and searches for lower states under strain of the perfect supercell, in the DFT code, 3 runs (170 atoms): 254 to 506 s each on 8 vCPUs (AMD EPYC).", "r²SCAN relaxations and searches for lower states under strain, in the DFT code (171 atoms): 975 s on 8 vCPUs (AMD EPYC).", "r²SCAN saddle search and search for lower states, in the DFT code (171 atoms): 544 s on 8 vCPUs (AMD EPYC).", "r²SCAN saddle searches and searches for lower states under strain, in the DFT code (171 atoms): 4,472 s on 8 vCPUs (Intel Xeon).", "HSE06 relaxation and search for lower states of the perfect supercell, in the DFT code (170 atoms): 29 s on one H200.", "HSE06 relaxation and search for lower states, in the DFT code (171 atoms): 746 s on 16 vCPUs (AMD EPYC).", "HSE06 saddle search and search for lower states, in the DFT code (171 atoms): 724 s on 16 vCPUs (AMD EPYC).", "PBEsol relaxation and search for lower states of the perfect supercell, in the DFT code (170 atoms): 99 s on 8 vCPUs (AMD EPYC).", "PBEsol relaxation and search for lower states, in the DFT code (171 atoms): 220 s on 8 vCPUs (Intel Xeon).", "PBEsol saddle search and search for lower states, in the DFT code (171 atoms): 259 s on 8 vCPUs (Intel Xeon)."]}